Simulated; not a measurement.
{"film": "amorphous InGaZnO₄ (cooled at 3 K/ps)", "defect": "one added H", "method": "Plane-wave PAW DFT in VASP 6.6.1, with the potentials In_d, Ga_d_GW, Zn, O and H, at 450 eV, in a periodic amorphous cell of about 72 metal atoms, made self-consistent at the one k-point (¼, ¼, ¼). Each run begins with a rough one in PBEsol, which in a charged cell gives a BRMIX warning, as it starts from neutral atoms. Every run is a single point at a structure that r²SCAN relaxed in our DFT code, in a cell that a learned potential had quenched. A defect's structure is a minimum from a search about one site. It needn't be the lowest there, nor its charge the stable one. The cell has one defect for about 100 O, and a uniform background cancels any charge. Its O are matched to the perfect film's by the least movement, which also names any vacant site, and a distance from the defect is from the nearest of that site and its H. r²SCAN and LAK are meta-GGAs, and HSE06 is a screened hybrid. A quadrupole coupling, as NMR sees it, is C_Q = eQV_zz/h, where V_zz is the largest principal value in size of the electric field gradient at the nucleus, with the atoms at rest and no spin. η is that tensor's asymmetry, from 0 to 1, and near 1 the sign of C_Q means little. Q is 2.85783 for ²H, −25.58 for ¹⁷O, 772 for ¹¹⁵In, 107 for ⁷¹Ga and 122 for ⁶⁷Zn, in mb (Pyykkö, Mol. Phys. 116, 1328, 2018), the last good to 8%. The cores are frozen, so their polarisation is left out. The atoms described are any H, any hydroxyl's O, the nearest metal to any H on metal and, where electrons are trapped, the nearby metal or pair of metals whose spheres gain most s electrons in r²SCAN. Beside an H, those must also match the metals that hold the electrons in our DFT code. If that leaves no O or no metal, the most changed one is added, which is that within 4 Å whose 1s level the defect moves most, up or down. In, Ga and Zn count as bonded to O within 2.65, 2.35 and 2.5 Å, and to H within 2.45, 2.2 and 2.25, and H to O within 1.3.", "film's_making": "The film is modelled by 8 cubic, periodic and stoichiometric cells of 168 atoms, with no surface and no hydrogen of their own. A learned potential cooled each from a melt, at 3 K/ps from 1,900 to 700 K, at no pressure. r²SCAN relaxed the cells to zero pressure, though a cube keeps a shear stress of about 1 GPa, and aged them: it put a vacancy (neutral, and +2) or a proton at each O, or a hydride beside each metal atom, relaxed, undid that and relaxed again, and kept any form that was over 0.04 eV lower with no O–O or metal–metal bond. A wider search can still find lower ones. A sputtered or ALD film isn't made so, and its structure may differ.", "known_errors": "Against PySCF's r²SCAN with all electrons in 11 small molecules, the gradients at In, Ga and Zn were on average 10 to 12% too small with the usual potentials, and 2 to 4% with semicore ones, which free the next s and p shells. With either they were about 4% too small at O, and 3% too large at H. In four cells of amorphous InGaZnO₄, semicore potentials raised In's by 10%, Ga's by 9% and Zn's by 4%. No value here is corrected for that. In five defects' cells with the usual potentials, a cutoff of 600 eV or four k-points moved an element's in r²SCAN by under 1% on average. No larger cell was tried, and no second code has repeated a film.", "lab_check": "Against seven measured couplings of Zn, Ga and O in crystalline oxides and hydroxides, r²SCAN's median miss was 20%, which misses our bar of 15%, LAK's 20% and HSE06's 18%. r²SCAN's were 20 to 26% too small at three Ga, 43% at the one Zn, and up to 17% too large at three O. With semicore potentials, which we tried afterwards, its median miss was 18%. We found none at In or H, or in a film.", "series": "Quadrupole couplings: added H atoms in amorphous InGaZnO₄ (cooled at 3 K/ps)", "cell": {"name": "cell 8, site 156, from a search of the whole cell", "atoms_with_no_defect": "In24 Ga24 Zn24 O96", "side_Å": 12.8, "film's_density_g/cm³": 5.88}, "charge": "−1", "hydrogen_is": "a hydroxyl", "atoms_within_4_Å_of_the_defect_or_described_below,_by_their_numbers_in_this_cell,_xyz_in_Å": "H 168: 0.00 0.00 0.00; O 156: 0.50 -0.22 0.80; O 118: -0.23 1.83 -1.24; O 85: -2.25 -0.09 0.27; Zn 69: 1.50 1.57 1.14; In 18: 1.42 -2.14 0.50; In 9: -1.75 2.06 0.17; In 21: -1.39 -0.90 2.15; In 2: 0.77 0.46 -2.57; O 101: 1.77 -1.32 -1.68; Ga 32: -2.36 -0.71 -1.48; O 143: -0.73 -2.73 0.91; O 112: -1.04 -0.56 -2.74; O 131: -0.19 2.50 1.67; O 83: -0.13 0.17 3.56; O 84: 2.78 1.14 -2.03; Ga 36: 3.50 -0.45 -1.16; O 126: 2.58 0.71 2.66; Ga 43: 2.62 2.61 -0.73; O 114: 1.80 -2.11 2.65; O 134: 3.54 -1.76 0.21; Ga 35: 1.59 -0.53 3.61", "about_this_form": ["Unlike most, this form came from a search of the whole cell, and its H lies within 3.5 Å of the site.", "Its H is bonded as at charge +1, and metals nearby trap the two further electrons. Except in Ga-rich films with no In, such forms nearly always lie over their site's form at +1 in HSE06, even with the Fermi level at the conduction edge.", "The film doesn't go back once this defect is undone, so its changes include a lasting rearrangement."], "nuclei": [{"nucleus": "²H of atom 168", "is": "a hydroxyl's H", "neighbours_(and_how_many_O_each_metal_has)": "nearest O at 0.968 and 2.22 Å; its O has Zn at 2.08 Å (3 O), In at 2.15 Å (6 O), In at 2.43 Å (6 O)", "C_Q_MHz": {"r²SCAN": 0.29, "LAK": 0.291, "HSE06": 0.292}, "η": {"r²SCAN": 0.03, "LAK": 0.03, "HSE06": 0.03}}, {"nucleus": "¹⁷O of atom 156", "is": "a hydroxyl's O", "neighbours_(and_how_many_O_each_metal_has)": "Zn at 2.08 Å (3 O), In at 2.15 Å (6 O), In at 2.43 Å (6 O); H at 0.968 Å", "from_the_defect_Å": 0.97, "in_the_perfect_film": "Zn at 1.97 Å (4 O), In at 2.10 Å (6 O), In at 2.27 Å (5 O), In at 2.45 Å (6 O)", "moved_from_there_Å": 0.25, "in_the_perfect_film_in_r²SCAN": {"C_Q_MHz": 1.81, "η": 0.92}, "C_Q_MHz": {"r²SCAN": -6.0, "LAK": -6.37, "HSE06": -5.97}, "η": {"r²SCAN": 0.24, "LAK": 0.2, "HSE06": 0.26}}, {"nucleus": "⁷¹Ga of atom 43", "is": "a metal with a share of the trapped electrons", "neighbours": "O at 1.91, 1.93 and 1.97 Å; nearest metal Zn at 2.42 Å", "from_the_defect_Å": 3.77, "in_the_perfect_film": "O at 1.83, 1.83, 1.84 and 1.88 Å; nearest metal Zn at 2.91 Å", "moved_from_there_Å": 0.28, "s_electrons_gained_in_r²SCAN": 0.13, "in_the_perfect_film_in_r²SCAN": {"C_Q_MHz": 11.9, "η": 0.7}, "C_Q_MHz": {"r²SCAN": -23.7, "LAK": -25.3, "HSE06": -25.0}, "η": {"r²SCAN": 0.66, "LAK": 0.62, "HSE06": 0.64}}, {"nucleus": "⁶⁷Zn of atom 69", "is": "a metal with a share of the trapped electrons", "neighbours": "O at 2.00, 2.05 and 2.08 Å; nearest metal Ga at 2.42 Å", "from_the_defect_Å": 2.46, "in_the_perfect_film": "O at 1.97, 1.98, 2.01 and 2.07 Å; nearest metal Ga at 2.94 Å", "moved_from_there_Å": 0.47, "s_electrons_gained_in_r²SCAN": 0.09, "in_the_perfect_film_in_r²SCAN": {"C_Q_MHz": 24.8, "η": 0.3}, "C_Q_MHz": {"r²SCAN": 19.5, "LAK": 20.5, "HSE06": 20.7}, "η": {"r²SCAN": 0.54, "LAK": 0.6, "HSE06": 0.6}}], "other_atoms_within_4_Å": {"columns": "the atom (and its neighbours), its distance from the defect in Å, C_Q in MHz in the perfect film in r²SCAN, the same here in r²SCAN, LAK and HSE06, and η here in r²SCAN", "rows": ["O 118 (In3) 2.22 2.96 5.04 4.76 5.29 0.54", "O 85 (In3Ga) 2.26 -3.19 -3.82 -3.67 -3.94 0.55", "In 18 (6 O) 2.61 -225 -160 -158 -168 0.91", "In 9 (6 O) 2.71 -241 -233 -232 -247 0.38", "In 21 (6 O) 2.72 -130 -137 -136 -144 0.44", "In 2 (6 O, was 5 O) 2.72 384 181 179 190 0.82", "O 101 (In2Ga2) 2.77 -1.77 -1.63 -1.60 -1.67 0.26", "Ga 32 (4 O) 2.87 8.6 -10.0 -10.0 -10.6 0.53", "O 143 (In2GaZn) 2.97 -2.85 -2.58 -2.47 -2.73 0.62", "O 112 (InGaZn) 2.98 5.63 5.27 4.89 5.48 0.79", "O 131 (In2Zn2) 3.01 -2.55 -1.21 -1.15 -1.38 0.51", "O 83 (In2Ga) 3.57 5.71 6.10 5.76 6.29 0.25", "O 84 (InGa3, was InGa2) 3.62 -3.97 2.24 2.15 2.23 0.50", "Ga 36 (5 O) 3.72 12.0 22.7 22.8 23.4 0.20", "O 126 (Ga2Zn) 3.77 2.55 3.97 3.68 4.10 0.67", "O 114 (In2Ga) 3.84 5.45 5.35 4.98 5.60 0.09", "O 134 (In2GaZn) 3.96 1.41 2.20 2.01 2.38 0.15", "Ga 35 (4 O) 3.98 9.7 8.8 8.7 9.1 0.65"]}, "run_times": ["r²SCAN ground state, with core levels and field gradients, in VASP, 2 runs (168 to 169 atoms): 799 to 882 s each on 16 vCPUs (AMD EPYC).", "LAK ground state, with core levels and field gradients, in VASP (169 atoms): 1,089 s on 16 vCPUs (AMD EPYC).", "HSE06 ground state, with core levels and field gradients, in VASP (169 atoms): 2,339 s on 16 vCPUs (Intel Xeon)."]}